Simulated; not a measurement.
{"formula": "AgPu(SO4)2", "space_group": "C2/m", "property": "effective masses", "method": {"name": "r²SCAN without spin–orbit coupling or phonons, as the bare bands' conductivity masses, averaged over each edge's carriers at 300 K", "program": "The DFT code and BoltzTraP2 26.3.1"}, "notes": ["A carrier's mass is the harmonic mean over directions.", "The distance to the next band is the least at one k-point, among the states within 0.1 eV of the edge.", "A density-of-states mass is that of one band with both spins which would hold as many carriers.", "The moments are held in their order, which a real crystal may have lost at 300 K. Another order, even of nearly the same energy, can halve or double a heavy mass.", "Values are capped at 50 mₑ. A heavier mass is only rough, and the interpolation's noise can make it far too light.", "In reality an actinide's 5f bands are much changed by spin–orbit coupling and by correlation, which are left out, so the figures for any edge that is made of them are only a rough guide.", "Coordinates of k are in the reciprocal axes of the conventional cell.", "The remaining notes are on the crystal's structure and ground state.", "A partly filled 5f shell has several states in r²SCAN, and a calculation can end in one that is up to 0.1 eV per atom above the lowest, with another gap and another ranking of the magnetic orders. An order of the 5f electrons can distort a crystal far more here than it really does: in our tests it strained a cubic one by 3.5%.", "r²SCAN puts the filled 5f levels of plutonium too high and the empty ones too low, so the real gap may be much wider than r²SCAN's, as it was by 1.5 to 2 eV in our tests of three dioxides.", "With spin–orbit coupling a gap in r²SCAN is usually too narrow, so it needn't be nearer the real one than the gap without.", "r²SCAN can choose the wrong magnetic order, or give one to a crystal that really has none."], "caution": "Some of these results are doubtful; see the notes after them.", "values": {"electron_mass_mₑ": 15, "electron_masses_by_direction_mₑ": {"along b": 6.1, "along a": 26, "normal to the ab plane": "over 50"}, "electron_density_of_states_mass_mₑ": 14, "effective_density_of_conduction_states_at_300_K_per_cm3": 1.3e+21, "conduction_bottom_at": "zone-boundary point k = (0.5, 0.5, −0.5)", "distance_to_the_next_conduction_band_of_its_spin_eV": 0.01, "distance_to_the_conduction_bottom_of_the_other_spin_eV": 1.56, "hole_mass_mₑ": "over 50", "hole_masses_by_direction_mₑ": {"at 2° from a": "over 50", "along b": "over 50", "at 2° from the normal to the ab plane": "over 50"}, "hole_density_of_states_mass_mₑ": 32, "effective_density_of_valence_states_at_300_K_per_cm3": 4.6e+21, "valence_top_at": "Γ", "distance_to_the_next_valence_band_of_its_spin_eV": 0.16, "distance_to_the_valence_top_of_the_other_spin_eV": 1.37}, "structure": {"cell": {"a": 7.983, "b": 5.38, "c": 8.001, "beta": 91.5}, "sites": [["Ag", "2a", 0, 0, 0], ["Pu", "2c", 0, 0, 0.5], ["S", "4i", 0.3842, 0, 0.2541], ["O", "4i", 0.2842, 0, 0.1017], ["O", "4i", 0.2843, 0, 0.4113], ["O", "8j", 0.0071, 0.2743, 0.7354]], "relaxed_in": "r²SCAN", "starting_structure": "a calculated one from the Alexandria database"}, "ground_state": {"method": "r²SCAN", "program": "dft", "energy_above_hull_meV_per_atom": 13, "magnetic_order": "ferromagnetic", "kind_of_order_is_decided_in_this_method": false}, "notes_on_the_results": {"notes": ["Electrons, whose edge lies at the zone-boundary point k = (0.5, 0.5, −0.5): 6.13 mₑ along b, 25.8 along a and 430 normal to the ab plane, with a harmonic mean of 14.7. Their density-of-states mass, that of one band with both spins which would hold as many carriers as all their valleys do, is 14.2 mₑ. At the edge's own wavevector, the next band of its spin lies 0.17 eV higher. Among the states within 0.1 eV of the edge, that vertical distance falls to about 0.01 eV. The other spin's edge lies about 1.56 eV higher.", "The valence band comes within 0.02 eV of its top at the zone-boundary point k = (0.5, 0.5, −0.5) too.", "Holes, whose edge lies at Γ: 910 mₑ at 2° from a, 1600 along b and 13000 at 2° from the normal to the ab plane, with a harmonic mean of 1700. Their band comes within 0.02 eV of that edge at the zone-boundary point k = (0.5, 0.5, −0.5), where the gap counts as direct. Their density-of-states mass, that of one band with both spins which would hold as many carriers as all their valleys do, is 32.4 mₑ. At the edge's own wavevector, the next band of its spin lies 0.21 eV lower. Among the states within 0.1 eV of the edge, that vertical distance falls to about 0.16 eV. The other spin's edge lies about 1.37 eV lower.", "The gap of these bands, 1.00 eV, is well under HSE06's, 3.72, so their edges may be other states than the real ones, or have other shapes.", "The remaining notes are on the crystal's structure and ground state.", "The crystal's relaxation moved far from the starting structure.", "The crystal's relaxation began in space group P-3m1 with 12 atoms in the primitive cell, and didn't keep that symmetry.", "The ground state's moments on plutonium are the spins alone, without the orbital moments that spin–orbit coupling brings. The real moments on plutonium, and their order, may be quite different, or they may vanish.", "The magnetic order is undecided, since the lowest states are too close to rank with confidence."], "on_the_method": {"known_error": "We have no test on magnets or on bands as narrow as its electrons' and holes', whose masses depend strongly on the functional, and whose real carriers often hop as small polarons."}}, "run_times": {"this_property": ["r²SCAN single point with band energies, 5 runs (12 atoms, 240 k-points, spin-polarised): from 44 s (bands at 2 k-points) to 1.7 min (bands at 306 k-points) on 16 vCPUs (Intel Xeon), summing to 5.0 min.", "BoltzTraP2, band interpolation and Boltzmann transport (12 atoms, 4 bands, 361 irreducible k-points): 5 s on 4 vCPUs (Intel Xeon).", "Together these used 80 vCPU-minutes."]}}